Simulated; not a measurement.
{"formula": "Na6AgBr8", "space_group": "Fm-3m", "property": "relaxed structure and formation energy", "method": {"name": "r²SCAN+rVV10", "program": "dft"}, "notes": ["A learned potential took the relaxation's first steps, and DFT finished it. No distortion of lower symmetry was looked for, except any that an order of spins or orbitals brings, so the crystal may be unstable against one.", "The hull is built from a list of measured and predicted phases of these elements, in the same method. Most of those were relaxed by a learned potential and then loosely by DFT, which in a few left the potential's cell as it was.", "In our tests the cohesive energies of 22 transition metals missed by 0.4 eV per atom on average, and a compound carries its elements' errors in proportion.", "The states at the Fermi level are averaged over about 0.1 eV.", "A label such as Br1 counts that element's sites, in the structure's order.", "The formation energy is relative to bcc Na, fcc Ag and solid Br₂.", "Our list of phases has no other structure of this formula, so none was compared.", "Without a U, r²SCAN+rVV10 can turn an insulating oxide or halide with moments into a metal.", "r²SCAN+rVV10 can give a metal moments that are too large, or that the real one lacks, and can choose the wrong order."], "caution": "Some of these results are doubtful; see the notes after them.", "structure": {"cell": {"a": 11.696}, "sites": [["Na", "24d", 0, 0.25, 0.25], ["Ag", "4a", 0, 0, 0], ["Br", "8c", 0.25, 0.25, 0.25], ["Br", "24e", 0.2378, 0, 0]], "relaxed_in": "r²SCAN+rVV10", "before_relaxation": {"source": "a calculated one from the Alexandria database", "space_group": "Fm-3m", "cell": {"a": 11.995}, "sites": [["Na", "24d", 0, 0.25, 0.25], ["Ag", "4a", 0, 0, 0], ["Br", "8c", 0.25, 0.25, 0.25], ["Br", "24e", 0.2348, 0, 0]]}}, "values": {"formation_energy_eV_per_atom": -1.478, "energy_above_hull_meV_per_atom": 24, "cohesive_energy_eV_per_atom": 2.93, "band_gap_eV": 0.0, "states_at_fermi_level_per_eV_per_atom": 0.35, "unenhanced_sommerfeld_coefficient_mJ_per_K2_per_mol_of_atoms": 0.83, "density_g_per_cm3": 3.67, "volume_Å3_per_atom": 26.67, "magnetic_order": "ferromagnetic", "kind_of_order_is_decided_in_this_method": true, "net_moment_μB_per_formula_unit": 1.0, "dimensions_of_bonding": 3, "is_polar": false, "nearest_neighbours_Å": {"Ag–Br": 2.78, "Na–Br": 2.92}, "neighbours": {"Na": "6 Br (2 at 2.92 and 4 at 2.93 Å) [NaBr₆ octahedron, angles 84 to 96°]", "Ag": "6 Br at 2.78 Å [AgBr₆ octahedron]", "Br1": "6 Na at 2.92 Å", "Br2": "1 Ag at 2.78 Å and 4 Na at 2.93 Å"}, "lowest_mixture_of_other_formulas": [{"formula": "NaBr", "space_group": "Fm-3m", "share_of_atoms": 0.8, "formation_energy_eV_per_atom": -1.8, "structure_is_from": "the Materials Project"}, {"formula": "Ag3Br4", "space_group": "C2/m", "share_of_atoms": 0.156, "formation_energy_eV_per_atom": -0.397, "structure_is_by_analogy": true}, {"formula": "Br2", "share_of_atoms": 0.044}], "energy_above_that_mixture_meV_per_atom": 24}, "notes_on_the_results": {"notes": ["Through its 6 Br, Na shares edges with 8 Na and 2 Ag, and corners with 6 Na (Na–Br–Na 174 to 180°). Through its 6 Br, Ag shares edges with 12 Na.", "The relaxed crystal is itself among the listed phases, one from Alexandria.", "The Ag ions lie on a symmetry axis and, by a rough count from the net moment, may have their d level partly filled. Uniform strains that split it led to no clearly lower state, but no run started from a Jahn–Teller distortion that alternates from ion to ion. So r²SCAN+rVV10 could have missed a gap that needs such a distortion, or an order of the orbitals or charges.", "Its Fermi level lies about 0.2 eV below a gap of about 3.7 eV, with 1 hole between them for every 15 atoms."], "on_the_method": {"known_error": "On compounds with a large volume per atom in our tests, it missed measured formation enthalpies by 0.06 eV per atom and volumes by 1.7% on average. Its competing phases and elements may have used any of our builds. Put on one zero, their energies agreed within 0.13 meV per atom in nine of ten, but about one magnetic run in fifty ended in another state."}}, "run_times": {"relaxation_and_ground_state": ["The learned potential PET-MAD, first guess at the structure, which DFT may not use (15 atoms): 9 s on 4 vCPUs (AMD EPYC).", "r²SCAN+rVV10 single point, 10 runs: from 4 s (15 atoms, 3×3×3 k-mesh, spin-polarised, light settings) to 33 s (15 atoms, 8×8×8 k-mesh, spin-polarised) on 4 vCPUs, summing to 2.4 min.", "r²SCAN+rVV10 single point, 4 runs (spin-polarised): from 7 s (15 atoms, 6×6×6 k-mesh) to 67 s (60 atoms, 128 k-points) on 16 vCPUs, summing to 99 s.", "r²SCAN+rVV10 single point (30 atoms, 256 k-points, spin-polarised): 4 s on one H100 GPU.", "r²SCAN+rVV10 relaxation (15 atoms, 5×5×5 k-mesh, spin-polarised, 5 steps): 11 s on 16 vCPUs (AMD EPYC).", "r²SCAN+rVV10 single point with band energies (15 atoms, 8×8×8 k-mesh, bands at 29 k-points, spin-polarised): 15 s on 16 vCPUs (AMD EPYC).", "r²SCAN+rVV10 single point with band energies (15 atoms, 8×8×8 k-mesh, bands at 2 k-points, spin-polarised): 67 s on 4 vCPUs (Intel Xeon Platinum 8124M).", "Together these used 48 vCPU-minutes and 4 s of an H100."]}}